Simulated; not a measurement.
{"reaction": "[Zr(OH)₄(H₂O)₂] + C₆H₆O ⇌ [Zr(C₆H₅O)(OH)₃(H₂O)₂] + H₂O", "what": "Exchange of hydroxide, oxide or water for C₆H₆O, to give Zr(IV) with 1 × phenolate, at a net charge of 0", "ligand": {"name": "phenolate", "as_a_neutral_molecule": "C₆H₆O", "SMILES_without_its_movable_protons,_and_with_its_donors_numbered": "[O-:1]c1ccccc1"}, "about": "An equilibrium in water at 25 °C and infinite dilution, of the sort that decides what wet etches, cleans and polishes dissolve and keep in solution. A complex here has one central atom, and is given in its lowest form found, with whatever number of bound waters that has. Ions and ligands are crossed to fill series, so many of these species would really precipitate, polymerise or react further, or form too slowly to be seen, and none of that is considered.", "series": ["Exchange of hydroxide, oxide or water for C₆H₆O, to give M(IV) with 1 × phenolate, at a net charge of 0", "Exchange of hydroxide, oxide or water for L, with a charge of 0, to give Zr(IV) with 1 × L, at a net charge of 0", "Exchange of hydroxide, oxide or water for C₆H₆O, to give Zr(IV) with n × phenolate, at a net charge of 0", "Exchange of hydroxide, oxide or water for C₆H₆O, to give Zr(IV) with 1 × phenolate, at a net charge of q"], "method": {"solvent": "There are two models of the water, both inside a continuum. The fuller one gives each solute 12 explicit outer waters, beyond any that are bound to its centre. The other has no outer waters. The continuum has no hydrogen bonds, and hydrates small or highly charged ions too weakly, so without outer waters a reaction that neutralises charge is often too favourable by many powers of ten.", "structures": "The learned potential OrbMol-v2, with a cheap continuum and corrections from DFT, searched the number of bound waters, the donors, the protons' places, the shape and the conformation. The lowest forms were then relaxed in B3LYP-D4 by PySCF, in C-PCM water with SMD's radii, with def2-SVP on H to F, def2-TZVP on heavier atoms (less the main groups' f functions), and diffuse functions on N, chalcogens and halogens. They were ranked by their free energy in ωB97M-V, the main method, less 8 kJ/mol for each bound water, which is our estimate of its gain from outer waters. The lowest was given outer waters, as were any close second and any likely form with one or two more bound waters, which may last only among outer ones. The lowest of those was then taken, by that method and the potential's vibrations, or by DFT's own where those were in doubt. It's used in every method. The model with no outer waters uses the form from which that cluster was begun, which needn't be its own lowest. Except under its clusters, a species is described below as it is with no outer waters.", "outer_waters": "The learned potential searched about 250 arrangements of the outer waters on that form, and B3LYP-D4 relaxed the whole of the likeliest cluster in which the solute keeps its protons and ligands. Its vibrations are from one-sided differences of DFT's forces, less the potential's estimate of their anharmonic error. A solute X has the chemical potential of X(H₂O)₁₂, less that of (H₂O)₁₂ at a twelfth of the liquid's concentration. One minimum so stands for the liquid's many arrangements. Bound waters may come off as it relaxes, which leaves more than 12 outer ones, and those further ones are subtracted at water's own chemical potential. The solute's conformation isn't searched again among the waters, so it may keep an inner hydrogen bond that they would really open. A free ligand, or an ion with only water's ligands, usually has the mean of two or three independent searches. Any CCSD(T) value with outer waters is ωB97M-V's, plus what CCSD(T) changes in the reaction without them, in which each proton is for this counted as H₃O⁺ less H₂O. There is none if a species has another form among the waters.", "free_energies": "All methods share the terms for nuclear motion: a rigid rotor with B3LYP-D4's unscaled harmonic vibrations, from differences of its forces, with Grimme's free-rotor entropy for modes under about 100 cm⁻¹. Small imaginary wavenumbers, which waters' nearly free turns often give, count as real. The terms include the spin's multiplicity and the symmetry number, which for a complex and its clusters is that of its donors on the nearest ideal polyhedron, halved if it's chiral and its ligand isn't. A linear complex has the whole molecule's, if that is larger. Other forms, conformers and orbital degeneracy aren't counted. Solutes are at 1 mol/L, and water is the pure liquid.", "stand_ins": "So it searched again, with a closed-shell element standing in for the centre, for the outer waters of [Zr(OH)₄(H₂O)₂], and for the outer waters of [Zr(C₆H₅O)(OH)₃(H₂O)₂]. DFT relaxed both results with the real element, and the second was taken if it was clearly lower or a new form.", "energies": "Final energies are single points by PySCF, in the def2-TZVPD basis with density fitting, in SMD's continuum of water at 25 °C, with SMD18's radii for Br and I and at least 2 Å for each metal. Elements past Kr have def2's scalar-relativistic core potentials, and there is no other relativity, no spin–orbit coupling and no counterpoise correction. The second continuum is C-PCM, with 1.2 times the van der Waals radii (1.32 Å for H, and at least 2.4 Å for metals) and no surface tensions. The values in a vacuum are on the same structures. There most ions with two or more negative charges don't bind their last electrons, which only the basis holds in. CCSD(T) is a composite estimate of its basis limit in a vacuum, with ωB97M-V's solvation energy added: Hartree–Fock in quadruple zeta, MP2's correlation extrapolated from triple and quadruple zeta (both by PySCF), and Psi4's DLPNO-CCSD(T) less its local MP2 in triple zeta, with its normal cut-offs, but for a tight one on pairs and looser ones on triples. The bases are jun-cc-pV(n+d)Z for H, B to F and Al to Cl, cc-pwCVnZ for the d block, and aug-cc-pwCVnZ less its highest diffuse shell for the heavier p block, with core potentials from Cu on. The d block's outer cores and the heavier p block's d shells are correlated, and other cores are frozen. On 14 small reactions of ours, the local approximation was 0.014 eV (0.6% of their mean size) from canonical CCSD(T) on average, and at most 0.04 eV (3%), and bound every complex a little too weakly. ", "water": "With outer waters, a water molecule's chemical potential is the step from (H₂O)₁₂ to (H₂O)₁₃, by the means of about 16 searches of each. Without them, it's that of one molecule in the continuum, at 55.34 mol/L.", "properties": "Charges, spins and Wiberg's bond orders are of ωB97M-V's orbitals in SMD, in intrinsic atomic orbitals that are built on the free atoms' Hartree–Fock orbitals. The frontier levels are that calculation's too, where the lowest empty one is often a diffuse state, and the dipole is about the centre of mass.", "tests": "Of 464 species that were searched again with twice the starts, 13 came out over 14 kJ/mol lower with outer waters, which is 2.5 powers of ten in a constant, and 13 as much higher. The largest fall was 25 kJ/mol. Of 925 searches of outer waters on ions that had several, 1 ended over 25 kJ/mol above their middle one, or the lower of two. Such a stray is left out, but wouldn't be noticed in a complex with a ligand, which nearly always has only one. In 189 reactions with no outer waters, ωB97M-V/def2-QZVPPD was 2.9 kJ/mol from the main method on average (4.2% of their free energies' mean size). In 189 reactions with no outer waters, ωB97M-V by Psi4 was 0.9 kJ/mol from the main method on average (1.3% of their free energies' mean size).", "runs": "The runs below include those on rival forms, whose warnings needn't apply to the forms that are used."}, "results": [{"model": "with 12 outer waters", "equation": "[Zr(OH)₄(H₂O)₂] + C₆H₆O ⇌ [Zr(C₆H₅O)(OH)₃(H₂O)₂] + H₂O", "known_error": "We found too few measured constants of this sort to check it. As a rough guide, this is the check of our binding constants. Against 553 binding constants that were measured, or follow from measured constants, ωB97M-V's values with 12 outer waters were 2.5 powers of ten off on average (50% of their mean size), with a mean error of +1.8.", "scatter": "Independent searches of one solute's outer waters scatter by about 6 kJ/mol, which here is a standard deviation of about 1.3 in the value.", "log₁₀ K of exchange": {"ωB97M-V": 3.2, "PBE0-D3(BJ)": 3.3, "r²SCAN-D4": 2.6, "CCSD(T)": 3.6}, "agreement": "The 4 methods agree in sign, and span 1.0, or 31% of ωB97M-V's value. They share the structures and the model of the water, whose errors aren't in that spread."}, {"model": "with no outer waters", "equation": "[Zr(OH)₄(H₂O)₂] + C₆H₆O ⇌ [Zr(C₆H₅O)(OH)₃(H₂O)₂] + H₂O", "known_error": "We found too few measured constants of this sort to check it. As a rough guide, this is the check of our binding constants. Against 553 binding constants that were measured, or follow from measured constants, ωB97M-V's values with no outer waters were 9.3 powers of ten off on average (185% of their mean size), with a mean error of +9.3.", "log₁₀ K of exchange": {"ωB97M-V": 2.0, "PBE0-D3(BJ)": 2.7, "r²SCAN-D4": 2.4, "LC-ωPBE-D3(BJ)": 2.4, "CCSD(T)": 2.4}, "agreement": "The 5 methods agree in sign, and span 0.7, or 35% of ωB97M-V's value. They share the structures and the model of the water, whose errors aren't in that spread.", "in_another_continuum": {"ωB97M-V in C-PCM": 1.5}}], "free_energy's_parts_kJ_per_mol": {"ωB97M-V energy in a vacuum": -28.2, "ωB97M-V SMD solvation": -1.8, "B3LYP-D4 nuclear motion, with spin and symmetry": 18.9, "total with no outer waters": -11.1, "ωB97M-V change to the model with outer waters": -7.0, "total with 12 outer waters": -18.1}, "species": [{"species": "[Zr(OH)₄(H₂O)₂]", "spin": "singlet", "coordination_number": 6, "shape": "distorted octahedral", "opposite_each_other": ["H₂O and OH", "H₂O and OH", "OH and OH"], "bonds_to_the_centre": [{"donor": "OH", "B3LYP-D4_lengths_Å": [2.015, 2.015, 2.033, 2.061], "ωB97M-V_bond_orders": [0.83, 0.83, 0.79, 0.7]}, {"donor": "H₂O", "B3LYP-D4_lengths_Å": [2.362, 2.386], "ωB97M-V_bond_orders": [0.27, 0.25]}], "ωB97M-V_charges_e": {"Zr": 1.71, "H₂O, on average": 0.15, "OH, on average": -0.51}, "most_positive_proton": {"on": "O", "ωB97M-V_charge_e": 0.434, "B3LYP-D4_bond_length_Å": 0.97}, "ωB97M-V_levels_eV": {"highest filled": -10.62, "lowest empty": 0.563}, "ωB97M-V_dipole_D": 12.21, "ωB97M-V_SMD_solvation_energy_kJ_per_mol": -176.8, "CCSD_T1_diagnostic": 0.0161, "B3LYP-D4_zero_point_energy_kJ_per_mol": 250.1, "symmetry_number": 2, "searched": {"relaxations by the learned potential": 264, "constitutions ranked by DFT": 14, "forms that DFT began to relax": 6}, "other_forms": [{"form": "[Zr(OH)₄(H₂O)]", "spin": "singlet", "shape": "trigonal bipyramidal", "donors": {"OH": 4, "H₂O": 1}, "free_energy_above_it_with_no_outer_waters_kJ_per_mol": {"ωB97M-V": 7.4, "PBE0-D3(BJ)": 0.7, "r²SCAN-D4": 7.3, "LC-ωPBE-D3(BJ)": 3.1}}, {"form": "[Zr(OH)₄(H₂O)₃]", "spin": "singlet", "shape": "capped octahedral", "donors": {"H₂O": 3, "OH": 4}, "free_energy_above_it_with_no_outer_waters_kJ_per_mol": {"ωB97M-V": 27.1, "PBE0-D3(BJ)": 32.0, "r²SCAN-D4": 24.3, "LC-ωPBE-D3(BJ)": 34.2}}], "its_clusters_with_outer_waters": [{"hydrogen_bonds_given_to_the_outer_waters": 7, "hydrogen_bonds_taken_from_them": 5, "ωB97M-V_charge_on_them_e": 0.01, "B3LYP-D4_bonds_to_the_centre_Å": {"OH": [2.018, 2.043, 2.054, 2.1], "H₂O": [2.294, 2.315]}, "ωB97M-V_chemical_potential_less_that_with_no_outer_waters_kJ_per_mol": -18.4}, {"hydrogen_bonds_given_to_the_outer_waters": 7, "hydrogen_bonds_taken_from_them": 4, "ωB97M-V_charge_on_them_e": 0.1, "B3LYP-D4_bonds_to_the_centre_Å": {"OH": [2.018, 2.028, 2.04, 2.074], "H₂O": [2.307, 2.366]}, "ωB97M-V_chemical_potential_less_that_with_no_outer_waters_kJ_per_mol": -4.7}, {"hydrogen_bonds_given_to_the_outer_waters": 8, "hydrogen_bonds_taken_from_them": 7, "ωB97M-V_charge_on_them_e": -0.05, "B3LYP-D4_bonds_to_the_centre_Å": {"OH": [2.003, 2.031, 2.077, 2.115], "H₂O": [2.304, 2.339]}, "ωB97M-V_chemical_potential_less_that_with_no_outer_waters_kJ_per_mol": -9.5}]}, {"species": "C₆H₆O", "spin": "singlet", "most_positive_proton": {"on": "O", "ωB97M-V_charge_e": 0.419, "B3LYP-D4_bond_length_Å": 0.97}, "ωB97M-V_most_negative_donor's_charge_e": -0.57, "ωB97M-V_levels_eV": {"highest filled": -8.625, "lowest empty": 1.173}, "ωB97M-V_dipole_D": 1.96, "ωB97M-V_SMD_solvation_energy_kJ_per_mol": -23.2, "CCSD_T1_diagnostic": 0.0111, "B3LYP-D4_zero_point_energy_kJ_per_mol": 273.9, "symmetry_number": 1, "searched": {"relaxations by the learned potential": 132, "constitutions ranked by DFT": 1, "forms that DFT began to relax": 1}, "its_clusters_with_outer_waters": [{"hydrogen_bonds_given_to_the_outer_waters": 1, "hydrogen_bonds_taken_from_them": 2, "ωB97M-V_charge_on_them_e": 0.02, "ωB97M-V_chemical_potential_less_that_with_no_outer_waters_kJ_per_mol": 15.0}, {"hydrogen_bonds_given_to_the_outer_waters": 1, "hydrogen_bonds_taken_from_them": 2, "ωB97M-V_charge_on_them_e": 0.0, "ωB97M-V_chemical_potential_less_that_with_no_outer_waters_kJ_per_mol": 13.9}, {"hydrogen_bonds_given_to_the_outer_waters": 1, "hydrogen_bonds_taken_from_them": 2, "ωB97M-V_charge_on_them_e": 0.0, "ωB97M-V_chemical_potential_less_that_with_no_outer_waters_kJ_per_mol": 15.1}]}, {"species": "[Zr(C₆H₅O)(OH)₃(H₂O)₂]", "spin": "singlet", "coordination_number": 6, "shape": "distorted octahedral", "opposite_each_other": ["H₂O and OH", "H₂O and OH", "OH and phenolic O of C₆H₅O"], "bonds_to_the_centre": [{"donor": "phenolic O of C₆H₅O", "B3LYP-D4_lengths_Å": [2.043], "ωB97M-V_bond_orders": [0.69]}, {"donor": "OH", "B3LYP-D4_lengths_Å": [2.015, 2.017, 2.021], "ωB97M-V_bond_orders": [0.83, 0.82, 0.81]}, {"donor": "H₂O", "B3LYP-D4_lengths_Å": [2.373, 2.374], "ωB97M-V_bond_orders": [0.26, 0.26]}], "ωB97M-V_charges_e": {"Zr": 1.69, "C₆H₅O": -0.55, "H₂O, on average": 0.16, "OH, on average": -0.49}, "most_positive_proton": {"on": "O", "ωB97M-V_charge_e": 0.434, "B3LYP-D4_bond_length_Å": 0.97}, "ωB97M-V_levels_eV": {"highest filled": -8.412, "lowest empty": 0.636}, "ωB97M-V_dipole_D": 12.63, "ωB97M-V_SMD_solvation_energy_kJ_per_mol": -171.1, "CCSD_T1_diagnostic": 0.0149, "B3LYP-D4_zero_point_energy_kJ_per_mol": 466.2, "symmetry_number": 1, "searched": {"relaxations by the learned potential": 176, "constitutions ranked by DFT": 12, "forms that DFT began to relax": 9}, "other_forms": [{"form": "[Zr(C₆H₅O)(OH)₃(H₂O)₃]", "spin": "singlet", "shape": "pentagonal bipyramidal", "donors": {"phenolic O of C₆H₅O": 1, "OH": 3, "H₂O": 3}, "free_energy_above_it_with_no_outer_waters_kJ_per_mol": {"ωB97M-V": 34.7, "PBE0-D3(BJ)": 42.5, "r²SCAN-D4": 34.0, "LC-ωPBE-D3(BJ)": 42.5}}, {"form": "[Zr(C₆H₅O)(OH)₃(H₂O)]", "spin": "singlet", "shape": "trigonal bipyramidal", "donors": {"phenolic O of C₆H₅O": 1, "OH": 3, "H₂O": 1}, "free_energy_above_it_with_no_outer_waters_kJ_per_mol": {"ωB97M-V": 20.3, "PBE0-D3(BJ)": 14.6, "r²SCAN-D4": 21.5, "LC-ωPBE-D3(BJ)": 16.2}}], "B3LYP-D4_harmonic_wavenumbers_cm⁻¹": "4 38 48 52 89 101 104 125 128 141 142 167 169 179 191 195 213 231 254 279 326 330 354 367 402 420 431 456 525 531 534 543 560 579 618 628 716 788 843 878 921 996 1004 1018 1038 1083 1148 1160 1300 1304 1354 1474 1510 1578 1581 1621 1642 3171 3176 3186 3189 3198 3734 3740 3821 3822 3827 3830 3847", "B3LYP-D4_atoms_Å": "Zr 0.000 0.000 0.000; O -0.630 0.333 1.915; C -0.986 1.286 2.785; C -0.012 1.939 3.569; C -0.387 2.949 4.460; C -1.729 3.325 4.590; C -2.699 2.674 3.818; C -2.338 1.663 2.924; H 1.034 1.637 3.473; H 0.381 3.446 5.060; H -2.016 4.116 5.287; H -3.752 2.955 3.913; H -3.094 1.148 2.326; O -1.780 1.510 -0.432; O 0.504 0.496 -1.887; O 1.087 2.063 0.440; O -1.228 -1.539 -0.438; O 1.702 -0.992 0.455; H -2.143 2.029 0.305; H -1.662 2.137 -1.164; H 0.574 1.345 -2.343; H 1.134 2.713 -0.279; H 0.858 2.563 1.241; H -1.812 -1.975 0.198; H 1.887 -1.359 1.330", "its_clusters_with_outer_waters": [{"hydrogen_bonds_given_to_the_outer_waters": 7, "hydrogen_bonds_taken_from_them": 6, "ωB97M-V_charge_on_them_e": -0.01, "B3LYP-D4_bonds_to_the_centre_Å": {"phenolic O of C₆H₅O": [2.027], "OH": [2.001, 2.045, 2.078], "H₂O": [2.336, 2.35]}, "ωB97M-V_chemical_potential_less_that_with_no_outer_waters_kJ_per_mol": -12.2}], "the_first_cluster's_B3LYP-D4_atoms_Å": "Zr 0.000 0.000 0.000; O -0.698 0.321 1.876; C -1.305 1.139 2.744; C -0.543 1.976 3.583; C -1.179 2.857 4.463; C -2.577 2.916 4.527; C -3.334 2.077 3.701; C -2.710 1.195 2.816; H 0.547 1.936 3.521; H -0.574 3.505 5.103; H -3.069 3.608 5.215; H -4.427 2.112 3.742; H -3.299 0.547 2.165; O -1.728 1.504 -0.526; O 0.459 0.233 -2.013; O 1.049 2.062 0.325; O -1.168 -1.639 -0.364; O 1.742 -0.863 0.473; H -1.692 2.288 0.071; H -1.687 1.898 -1.446; H -0.224 0.342 -2.701; H 1.513 2.345 -0.503; H 0.421 2.784 0.557; H -1.921 -1.855 0.230; H 2.464 -1.192 -0.110; O -0.018 -3.719 -1.637; H -0.706 -4.149 -2.166; H -0.487 -2.993 -1.142; O -1.066 3.752 0.935; H -1.195 3.823 1.895; H -1.209 4.643 0.580; O 0.347 -1.443 -5.440; H 0.979 -1.005 -6.030; H 0.871 -1.686 -4.635; O -1.504 0.217 -4.206; H -0.858 -0.333 -4.708; H -2.033 -0.413 -3.653; O -2.873 -1.422 -2.510; H -3.538 -0.870 -2.052; H -2.188 -1.547 -1.807; O 2.151 2.306 -2.144; H 1.775 3.006 -2.699; H 1.537 1.527 -2.249; O 1.592 -1.974 -3.046; H 1.047 -2.683 -2.625; H 1.213 -1.140 -2.652; O 3.690 -1.797 -1.284; H 3.020 -1.952 -1.996; H 4.006 -2.679 -1.038; O -4.169 0.186 -0.538; H -4.912 0.795 -0.420; H -3.354 0.737 -0.477; O 2.536 -0.536 3.062; H 2.252 -0.657 2.120; H 1.813 -0.032 3.464; O -1.662 2.614 -2.959; H -1.552 1.814 -3.530; H -0.829 3.103 -3.047; O -3.542 -1.971 1.081; H -4.025 -2.747 0.760; H -3.898 -1.215 0.558"}], "run_times": ["a search by a learned potential (OrbMol-v2, with a cheap continuum), with single points by B3LYP-D4 in C-PCM water in PySCF, 3 runs (3 to 21 atoms): 18 to 189 s each on 8 vCPUs (AMD EPYC).", "relaxation of the likeliest forms by B3LYP-D4 in C-PCM water, in PySCF, 2 runs (18 to 28 atoms): 296 to 1,265 s each on 8 vCPUs (AMD EPYC, Intel Xeon).", "a search by a learned potential (OrbMol-v2, with a cheap continuum), with single points and forces by B3LYP-D4 in C-PCM water in PySCF, 2 runs (21 to 31 atoms): 198 to 982 s each on 8 vCPUs (AMD EPYC, Intel Xeon).", "relaxation of the likeliest forms by B3LYP-D4 in C-PCM water, in PySCF, 2 runs (3 to 13 atoms): 17 to 45 s each on 4 vCPUs (AMD EPYC).", "vibrations by B3LYP-D4 in C-PCM water, in PySCF, 3 runs (3 to 13 atoms): 5 to 289 s each on 4 vCPUs (AMD EPYC).", "def2-TZVPD single points in PySCF, in four functionals in SMD water, and in ωB97M-V also in C-PCM and a vacuum, 9 runs (3 to 25 atoms): 11 to 1,501 s each on 4 vCPUs (AMD EPYC).", "vibrations by B3LYP-D4 in C-PCM water, in PySCF, 5 runs (15 to 28 atoms): 212 to 916 s each on 16 vCPUs (AMD EPYC).", "a search for forms with more bound waters by a learned potential (OrbMol-v2, with a cheap continuum), with single points by B3LYP-D4 in C-PCM water in PySCF, 2 runs (21 to 31 atoms): 81 to 305 s each on 8 vCPUs (Intel Xeon).", "a search of outer waters by a learned potential (OrbMol-v2, with a cheap continuum), 7 runs (49 to 61 atoms): 500 to 2,004 s each on 32 vCPUs (AMD EPYC, Intel Xeon).", "relaxation with outer waters by B3LYP-D4 in C-PCM water, in PySCF, 11 runs (49 to 61 atoms): 419 to 1,533 s each on 16 vCPUs (AMD EPYC, Intel Xeon).", "a search of outer waters by a learned potential (OrbMol-v2, with a cheap continuum), with a closed-shell stand-in for the centre, 4 runs (51 to 61 atoms): 748 to 2,009 s each on 32 vCPUs (AMD EPYC, Intel Xeon).", "vibrations with outer waters by B3LYP-D4 in C-PCM water, in PySCF, 12 runs (49 to 61 atoms): 1,407 to 3,906 s each on 32 vCPUs (AMD EPYC, Intel Xeon).", "def2-TZVPD single points in PySCF, in three functionals in SMD water, 6 runs (49 to 51 atoms): 775 to 1,027 s each on 16 vCPUs (AMD EPYC, Intel Xeon).", "def2-TZVPD single points in PySCF, in four functionals in SMD water, and in ωB97M-V also in C-PCM and a vacuum (28 atoms): 845 s on 8 vCPUs (AMD EPYC).", "def2-TZVPD single points in PySCF, in three functionals in SMD water (61 atoms): 1,214 s on 32 vCPUs (Intel Xeon)."]}